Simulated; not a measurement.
{"compound": "Ga2(NEt2)2H4", "formula": "C8H24Ga2N2", "g_per_mol": 287.7, "ligands_with_charges_guessed_from_their_bond_lengths": {"NEt2": "CC[N-]CC, bound by 1 N to 2 metal atoms in the start", "H": "[H-], bound by 1 H in the start"}, "crystal": "This packing is hypothetical. The start is the measured structure of Al2(NEt2)2H4 (at 293 K, Bernert et al., 2016, doi:10.1107/S2052520616000093; COD 2108351), with its Al replaced by Ga. A real crystal of the compound, if there is one, may pack or join in another way, which would probably make it less volatile. As it's used here, it's in P2_1/c and is made of molecules, with 2 C8H24Ga2N2 in a primitive cell.", "method": "Plane-wave PAW DFT in VASP 6.6.1, at 520 eV, without spin–orbit coupling. rev-vdW-DF2 relaxed the crystal, with its cell and in its starting symmetry unless a mode at Γ proved clearly unstable, and the free molecule. r²SCAN-D4, r²SCAN+rVV10 and, in all but the dearest crystals, PBE0-D4 are single points on those structures. The compound is taken to stay this crystal and to evaporate whole: melting, other crystal forms, the loss of a ligand and decomposition weren't calculated, so a value doesn't show that it can be sublimed. Each molecule is in a cube that keeps it over 9 Å from its images, with a dipole correction. The crystal's k-mesh is 3×2×2 for its energies, in a primitive cell of 7.1×7.2×12.8 Å. PBE0's exact exchange is cut off at 7 Å in both phases. No other size of molecule was tried in the vapour. Its vibrations weren't calculated, so it has no vapour pressure, and the crystal's stability is untested.", "known_errors": ["In a check against measurements, rev-vdW-DF2 met our marks for enthalpies and temperatures, but missed our mark for changes between like compounds. They're mostly halides, carbonyls, cyclopentadienyls and β-diketonates, with no amide or alkoxide. Some vibrations, single points and gases' shapes were redone after its first scores.", "On 69 measured crystals the enthalpy's mean error was 13% in rev-vdW-DF2, 13% in r²SCAN-D4, 19% in r²SCAN+rVV10 and 11% in PBE0-D4, with biases of +8%, +3%, +17% and +3%. Part of that is the measurements', as two of one compound differ by 13% on average, in the 39 that have several. In rev-vdW-DF2 the change between 92 like pairs was off by 14 kJ/mol (81% of its mean size), with the right sign in 40 of the 53 changes of 10 kJ/mol or more.", "On 29, the kelvins at which a measured pressure is reached were off by 8%, 12%, 8% and 12%, in that order of methods, and the pressures by a mean 1.0, 1.6, 1.0 and 1.7 powers of ten. For the 16 metal-organics, hypothetical packings included, log10 of the calculated pressure over the measured one averaged +1.2, +1.9, +0.1 and +2.4, and 9 M(acac)3's entropies of sublimation were 12 to 20% too high, which r²SCAN+rVV10's high enthalpies offset.", "Hypothetical packings were off by 24% in 25 enthalpies and 15% in 6 temperatures, in rev-vdW-DF2. The worst temperature, ZrBr4's, was off by -44%.", "A second DFT program, our DFT code, repeated 44 early crystals' static energies on the same structures. It differed by a mean 1.5% in r²SCAN+rVV10, but was always lower in rev-vdW-DF2: by 4 to 7% for compounds with carbon, and by up to 18% for halides.", "In small crystals, 680 eV (six tested) or finer grids (five) moved the static energies by 0.6% at most. Another 3 Å on the least vacuum and the mesh's least repeat (eleven) moved them by up to 0.3%, or 2% in SbI3. A larger cell for the vibrations moved six crystals' entropies by up to 1.6%, and their lowest optical modes by up to 7%, but in 39 whose first cell had forces of over 0.04 eV/Å it moved the entropy by up to 6%, and in 17 of those a low mode by 10 to 58%. ", "For a random 30 early molecules of over 35 atoms, a longer search of the gas's shapes, from another seed, gained at most 0.6 kJ/mol (0.3% of the static energy). "], "spin": {"net_unpaired_electrons": "0", "about": "No other spin of the crystal's own molecule was calculated. The monomer's spin was chosen separately."}, "sublimation": [{"change": "Ga2(NEt2)2H4, crystal → Ga2(NEt2)2H4, gas", "static_energy_kJ_per_mol": {"rev-vdW-DF2": 91.2, "r²SCAN-D4": 84.1, "r²SCAN+rVV10": 90.5, "PBE0-D4": 89.9, "range": "7.1 kJ/mol, 8% of their mean size"}, "enthalpy_at_298_K_kJ_per_mol_guessed_as_2RT_less": {"rev-vdW-DF2": 86.2, "r²SCAN-D4": 79.1, "r²SCAN+rVV10": 85.5, "PBE0-D4": 84.9, "range": "7.1 kJ/mol, 8% of their mean size"}}, {"change": "1/2 Ga2(NEt2)2H4, crystal → GaC4H12N (the monomer), gas", "static_energy_kJ_per_mol": {"rev-vdW-DF2": 134.5, "r²SCAN-D4": 143.0, "r²SCAN+rVV10": 149.0, "PBE0-D4": 144.5, "range": "14.5 kJ/mol, 10% of their mean size"}, "enthalpy_at_298_K_kJ_per_mol_guessed_as_2RT_less": {"rev-vdW-DF2": 129.6, "r²SCAN-D4": 138.0, "r²SCAN+rVV10": 144.0, "PBE0-D4": 139.6, "range": "14.4 kJ/mol, 10% of their mean size"}}], "parts_of_the_first_static_energy_kJ_per_mol": {"parting_the_rigid_molecules_in_rev-vdW-DF2": 92.2, "their_relaxing_in_the_gas_in_rev-vdW-DF2": -1.0, "the_D4_term_of_r²SCAN-D4": 57.0, "the_D4_term_of_PBE0-D4": 92.7}, "in_rev-vdW-DF2": {"mean_bonds_Å": {"relaxed_crystal": {"Ga–N": 2.03}, "gas": {"Ga–N": 2.035}}, "crystal": {"density_g_per_cm3": 1.458, "short_contacts_between_molecules_Å": {"H···H": 2.16, "C···H": 2.95, "C···C": 3.97, "Ga···C": 4.14}, "space_group": "P2_1/c", "hall_symbol": "-P 2ybc", "cell_Å_and_degrees": [7.242, 12.846, 7.056, 90.0, 93.006, 90.0], "fractional_sites": "Ga 0.8771 0.0642 0.8812; N 0.1362 0.0060 0.8623; C 0.2710 0.1548 0.6797; C 0.3414 0.8761 0.7059; C 0.2770 0.0903 0.8615; C 0.1536 0.9297 0.7057; H 0.3714 0.2191 0.6956; H 0.1326 0.1889 0.6499; H 0.3070 0.1086 0.5554; H 0.3727 0.8357 0.8419; H 0.4543 0.9312 0.6824; H 0.3401 0.8175 0.5919; H 0.4170 0.0570 0.8874; H 0.2529 0.1413 0.9835; H 0.1256 0.9685 0.5674; H 0.0441 0.8708 0.7190; H 0.7397 0.0095 0.7337; H 0.8932 0.1846 0.9126"}, "gas": {"Ga2(NEt2)2H4": {"search": "The learned potential OrbMol-v2 relaxed 32 shaken starts, with any groups turned, and no other isomer tried. DFT relaxed the shape that it has in the crystal's start, and the potential's lowest. They ended within 0.3 kJ/mol.", "ligand_atoms_at_bonding_distance": "Ga has 2 H and 2 N (×2)", "dipole_D": 0.0, "structure_Å": "Ga -0.784 -0.634 -1.050; Ga 0.784 0.634 1.050; N 1.044 -0.943 -0.211; N -1.044 0.943 0.211; C 2.280 -1.811 -2.241; C 2.425 -2.439 1.292; C -2.280 1.811 2.241; C -2.425 2.439 -1.292; C 2.157 -0.729 -1.172; C 1.131 -2.241 0.509; C -2.157 0.729 1.172; C -1.131 2.241 -0.509; H 3.062 -1.532 -2.964; H 1.336 -1.929 -2.795; H 2.556 -2.787 -1.816; H 2.588 -1.614 2.004; H 3.304 -2.506 0.634; H 2.372 -3.376 1.868; H -3.062 1.532 2.964; H -1.336 1.929 2.795; H -2.556 2.787 1.816; H -2.588 1.614 -2.004; H -3.304 2.506 -0.634; H -2.372 3.376 -1.868; H 3.113 -0.632 -0.625; H 1.982 0.245 -1.656; H 0.991 -3.075 -0.203; H 0.275 -2.283 1.201; H -3.113 0.632 0.625; H -1.982 -0.245 1.656; H -0.991 3.075 0.203; H -0.275 2.283 -1.201; H -1.748 -1.793 -0.637; H -0.579 -0.083 -2.501; H 1.748 1.793 0.637; H 0.579 0.083 2.501"}, "GaC4H12N (the monomer)": {"search": "The learned potential OrbMol-v2 relaxed 40 shaken starts, with its groups turned and its ligands swung about the metal. DFT relaxed the shape that it has in the crystal's start, and the potential's lowest. They ended within 0.3 kJ/mol.", "net_unpaired_electrons": 0, "ligand_atoms_at_bonding_distance": "Ga has 2 H and 1 N", "dipole_D": 1.04, "structure_Å": "Ga 1.025 -0.902 0.282; N -0.317 0.279 -0.087; C -1.219 2.134 1.346; C -1.729 0.460 -2.156; C -0.223 1.694 0.269; C -1.550 -0.134 -0.756; H 0.745 -2.374 -0.125; H 2.282 -0.289 0.956; H -1.059 3.193 1.601; H -1.089 1.532 2.259; H -2.262 2.028 1.012; H -0.875 0.196 -2.799; H -1.813 1.557 -2.132; H -2.648 0.069 -2.620; H -0.356 2.328 -0.629; H 0.802 1.883 0.627; H -2.431 0.124 -0.136; H -1.540 -1.233 -0.830"}}}, "run_times": ["r²SCAN single point on a molecule, to choose its spin, in VASP, 2 runs (18 to 36 atoms): 51 to 80 s each on 16 vCPUs (AMD EPYC).", "rev-vdW-DF2 relaxation of a crystal and its cell in VASP (72 atoms): 350 s on 16 vCPUs (AMD EPYC).", "single points on a crystal, up to r²SCAN+rVV10, in VASP (72 atoms): 197 s on 16 vCPUs (AMD EPYC).", "single points on a crystal, up to PBE0, in VASP (72 atoms): 1,572 s on 16 vCPUs (AMD EPYC).", "rev-vdW-DF2 single point on a molecule in its crystal's shape, in VASP (36 atoms): 84 s on 16 vCPUs (AMD EPYC).", "a search of a molecule's shapes, with the learned potential OrbMol-v2, 2 runs (18 to 36 atoms): 31 to 65 s each on 8 vCPUs (Intel Xeon).", "rev-vdW-DF2 relaxation of a molecule in VASP, 4 runs (18 to 36 atoms): 273 to 938 s each on 16 vCPUs (AMD EPYC).", "single points on a molecule, up to r²SCAN+rVV10, in VASP, 2 runs (18 to 36 atoms): 200 to 307 s each on 16 vCPUs (AMD EPYC).", "single points on a molecule, up to PBE0, in VASP, 2 runs (18 to 36 atoms): 129 to 179 s each on 16 vCPUs (AMD EPYC)."]}